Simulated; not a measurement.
{"material": "amorphous Si₆₉Ca₂₅Zr₆ oxide", "family": "silicate glasses and oxynitrides", "design": {"base": "Si", "second": "Ca", "second_percent": 25, "third": "Zr", "third_percent": 6, "fourth": null, "fourth_percent": 0, "nitrogen": 0}, "nominal_atomic_percent": {"Ca": 9.09, "O": 63.64, "Si": 25.09, "Zr": 2.18}, "method": "One cell of this glass, which learned potentials quenched from the melt and DFT then relaxed. One cell's values scatter about the glass's. Springs kept the hot anions from pairing. So fast a quench leaves more disorder than a real glass has, and the composition may really crystallise or unmix. VASP then calculated the cells in r²SCAN+rVV10 at one k-point, without spin. A cell counts as relaxed if no force is over 0.15 eV/Å. A learned potential proposes how the ions follow a strain or a field, and directions in which it slides are pinned. That can leave one cell's modulus a fifth too high. The moduli are Voigt's averages, an upper bound. Neighbours are counted within 1.32 times the cation's usual distance to its three nearest anions, and their means are over the cations. The mean bond length averages each kind of bond's median. The formation energy is from the elements' crystals and molecules, whose runs had their own cutoff and k-meshes, with no correction. The electrons' responses are plain r²SCAN's. The spectrum is of independent electrons on a finer mesh, with the empty bands raised by HSE06's shift. Tauc's line is fitted where α is 30,000 to 200,000 per cm, and no gap is given where it ends well below the cells' lowest transitions. The index is at 633 nm, from ε∞ in a finite field, with that spectrum's dispersion.", "check_against_measurements": {"summary": "Against measurements on dense films and bulk glasses of oxides and oxynitrides, this method's mean error, and its root-mean-square error in a change, were: density 1% low and 5% (45 cases); Young's modulus 18% low and 21% (29 cases); index 1% high and 3% (34 cases); dielectric constant κ 3% low and 37% (76 cases); Tauc gap 13% low and 23% (31 cases, and 1 with no value). Over amorphous materials of all sorts, they were 1% high and 2% for 50 bond lengths, and 1% high and 13% for 53 coordination numbers. No formation energy or thermal conductivity was compared.", "properties": {"density": {"bar": "met", "least_change_taken_as_resolved": "12%"}, "Young's modulus": {"bar": "missed, with an error in a change of 21% (23% among films), against a bar of 11% and 64% for predicting no change", "least_change_taken_as_resolved": "26%"}, "refractive index": {"bar": "missed, with an error in a change of 4.1% among films, against a bar of 3.5% and 19% for predicting no change", "least_change_taken_as_resolved": "7%"}, "dielectric constant κ": {"bar": "missed, with an error in a change of 37% (45% among films), against a bar of 15% and 90% for predicting no change", "least_change_taken_as_resolved": "45%"}, "Tauc gap": {"bar": "missed, with an error in a change of 23%, against a bar of 9% and 39% for predicting no change", "least_change_taken_as_resolved": "26%"}, "mean bond length": {"bar": "missed, with an error in a change of 2.7% among films, against a bar of 2% and 22% for predicting no change", "least_change_taken_as_resolved": "4%"}, "mean coordination number": {"bar": "missed, with an error in a change of 13% (15% among films), against a bar of 10% and 69% for predicting no change", "least_change_taken_as_resolved": "17%"}}}, "atoms_in_the_cell": {"Ca": 9, "O": 63, "Si": 25, "Zr": 2}, "density_g_per_cm3": 2.703, "youngs_modulus_gpa": 67.461, "mean_coordination": 4.528, "mean_bond_length_angstrom": 1.916, "formation_energy_ev_per_atom": -3.093, "static_dielectric_constant": 6.257, "refractive_index": 1.593, "tauc_gap_ev": 5.939, "bulk_modulus_gpa": 46.486, "shear_modulus_gpa": 26.81, "electronic_dielectric_constant": 2.498, "hse06_gap_between_levels_at_gamma_ev": 5.239, "failures": [], "structure_from_the_learned_potential": {"cubic_cell_side_angstrom": 11.188, "positions_angstrom": {"Ca": [[0.364, 3.67, 4.829], [2.467, 8.25, 0.447], [5.957, 2.719, 1.187], [10.15, 1.699, 7.609], [6.798, 6.017, 4.825], [9.162, 5.741, 1.561], [0.895, 0.757, 10.434], [5.295, 8.051, 2.385], [7.152, 0.51, 3.387]], "O": [[3.156, 0.461, 7.005], [7.627, 3.299, 4.412], [2.339, 6.647, 10.18], [5.268, 0.562, 11.118], [0.074, 9.11, 0.904], [4.827, 4.397, 5.928], [5.188, 1.592, 2.932], [4.426, 3.541, 11.159], [4.434, 4.608, 3.244], [5.202, 7.811, 8.821], [5.808, 0.134, 7.509], [7.271, 4.352, 6.663], [9.286, 1.928, 3.123], [8.406, 7.723, 4.874], [6.664, 9.526, 10.093], [9.93, 9.439, 7.197], [1.87, 2.736, 0.221], [1.867, 5.892, 7.606], [9.838, 4.541, 3.458], [9.745, 8.477, 2.837], [7.197, 9.498, 3.202], [4.128, 10.085, 9.443], [7.75, 1.735, 6.587], [3.586, 9.232, 4.033], [0.366, 5.071, 9.545], [8.921, 10.013, 0.121], [2.701, 4.049, 9.215], [7.275, 7.104, 7.128], [7.825, 3.95, 1.884], [9.156, 4.9, 10.327], [4.908, 0.351, 5.107], [7.646, 1.212, 9.117], [4.698, 8.429, 0.267], [5.538, 5.385, 8.26], [10.889, 4.061, 0.699], [9.616, 7.424, 10.913], [10.607, 10.998, 2.933], [10.542, 1.17, 0.691], [1.515, 10.436, 5.415], [1.223, 9.232, 3.109], [11.156, 6.944, 6.011], [10.917, 9.551, 9.662], [9.684, 6.737, 8.39], [1.874, 4.613, 2.071], [3.217, 1.481, 9.744], [5.673, 2.704, 7.898], [1.198, 8.465, 7.753], [0.845, 1.781, 6.18], [10.598, 2.617, 9.517], [2.611, 7.549, 5.755], [5.105, 7.309, 4.73], [0.697, 11.082, 7.88], [3.22, 6.888, 2.342], [4.448, 9.32, 6.468], [7.501, 6.966, 2.629], [3.423, 2.527, 4.709], [2.775, 0.376, 3.433], [7.467, 1.005, 1.313], [2.589, 10.75, 0.201], [0.573, 2.399, 2.626], [9.718, 3.38, 6.167], [2.472, 4.989, 4.506], [7.371, 6.628, 9.722]], "Si": [[1.906, 5.494, 9.207], [6.697, 1.422, 7.854], [8.964, 6.42, 9.759], [8.685, 3.47, 3.126], [8.182, 8.258, 3.349], [2.239, 10.137, 3.985], [5.747, 4.177, 7.268], [8.172, 3.198, 5.945], [10.067, 9.018, 10.958], [3.987, 8.264, 5.314], [1.604, 0.438, 6.545], [10.948, 9.49, 2.465], [10.575, 4.027, 10.242], [1.029, 3.423, 1.406], [0.088, 9.555, 8.086], [6.369, 6.793, 8.441], [3.841, 4.075, 4.696], [10.524, 1.292, 2.237], [4.548, 10.92, 6.587], [1.401, 7.175, 6.756], [3.193, 3.023, 10.369], [5.179, 8.937, 10.0], [2.993, 5.447, 2.897], [4.078, 1.208, 3.967], [3.829, 0.116, 10.518]], "Zr": [[9.324, 7.613, 6.648], [7.324, 0.056, 10.844]]}}, "structure_relaxed_by_dft": {"cubic_cell_side_angstrom": 11.145, "positions_angstrom": {"Ca": [[0.382, 3.689, 4.848], [2.478, 8.245, 0.436], [5.968, 2.737, 1.158], [10.107, 1.685, 7.584], [6.761, 5.962, 4.825], [9.15, 5.733, 1.558], [0.889, 0.765, 10.398], [5.285, 7.993, 2.362], [7.128, 0.495, 3.381]], "O": [[3.174, 0.469, 6.998], [7.6, 3.39, 4.414], [2.348, 6.658, 10.123], [5.291, 0.594, 11.013], [0.089, 9.057, 0.899], [4.844, 4.365, 5.913], [5.185, 1.607, 2.902], [4.385, 3.569, 0.016], [4.433, 4.605, 3.229], [5.149, 7.772, 8.78], [5.837, 0.091, 7.46], [7.263, 4.329, 6.715], [9.226, 1.927, 3.147], [8.339, 7.673, 4.844], [6.658, 9.523, 9.951], [9.868, 9.431, 7.151], [1.849, 2.729, 0.23], [1.825, 5.858, 7.562], [9.837, 4.536, 3.449], [9.707, 8.391, 2.811], [7.159, 9.45, 3.169], [4.106, 10.069, 9.372], [7.725, 1.722, 6.518], [3.585, 9.2, 4.002], [0.364, 5.077, 9.558], [8.854, 9.909, 0.211], [2.689, 4.049, 9.175], [7.208, 7.048, 7.092], [7.82, 3.947, 1.865], [9.1, 4.846, 10.266], [4.895, 0.351, 5.072], [7.699, 1.198, 9.051], [4.71, 8.453, 0.257], [5.489, 5.331, 8.278], [10.82, 4.032, 0.72], [9.589, 7.361, 10.869], [10.509, 10.93, 2.936], [10.468, 1.136, 0.689], [1.527, 10.409, 5.406], [1.209, 9.194, 3.112], [11.084, 6.928, 5.962], [10.822, 9.524, 9.625], [9.643, 6.704, 8.34], [1.85, 4.584, 2.102], [3.209, 1.505, 9.701], [5.665, 2.653, 7.893], [1.17, 8.431, 7.73], [0.857, 1.796, 6.173], [10.589, 2.59, 9.487], [2.572, 7.532, 5.715], [5.064, 7.24, 4.692], [0.704, 11.048, 7.868], [3.19, 6.875, 2.316], [4.44, 9.268, 6.433], [7.454, 6.907, 2.601], [3.409, 2.526, 4.681], [2.763, 0.382, 3.391], [7.462, 1.001, 1.315], [2.602, 10.732, 0.207], [0.552, 2.356, 2.629], [9.699, 3.385, 6.167], [2.483, 5.0, 4.511], [7.33, 6.595, 9.692]], "Si": [[1.897, 5.493, 9.17], [6.708, 1.387, 7.809], [8.921, 6.371, 9.707], [8.664, 3.484, 3.123], [8.136, 8.201, 3.316], [2.236, 10.104, 3.967], [5.725, 4.136, 7.278], [8.152, 3.211, 5.939], [10.018, 8.958, 10.933], [3.963, 8.218, 5.28], [1.619, 0.452, 6.541], [10.894, 9.432, 2.46], [10.535, 4.002, 10.215], [1.006, 3.398, 1.428], [0.066, 9.53, 8.053], [6.316, 6.748, 8.416], [3.844, 4.069, 4.685], [10.444, 1.27, 2.241], [4.552, 10.865, 6.557], [1.368, 7.149, 6.718], [3.172, 3.035, 10.345], [5.169, 8.927, 9.926], [2.982, 5.436, 2.892], [4.068, 1.214, 3.931], [3.831, 0.14, 10.456]], "Zr": [[9.259, 7.594, 6.613], [7.347, 0.061, 10.795]]}}, "run_times": ["melt and quench on the learned potential PET-MAD-S 1.6 (with VASP's single points, to correct its pressure), 6 runs (99 to 102 atoms): 5,565 to 7,240 s each on 4 vCPUs (AMD EPYC).", "r²SCAN+rVV10 relaxation in VASP, 6 runs (99 to 102 atoms): 332 to 1,411 s each on 16 vCPUs (AMD EPYC, Intel Xeon).", "r²SCAN response to a field in VASP, 4 runs (99 to 102 atoms): 1,214 to 1,845 s each on 16 vCPUs (AMD EPYC, Intel Xeon).", "r²SCAN+rVV10 force constants in VASP, 4 runs (99 to 102 atoms): 454 to 804 s each on 16 vCPUs (AMD EPYC).", "r²SCAN+rVV10 elastic constants in VASP, 6 runs (99 to 102 atoms): 997 to 1,269 s each on 16 vCPUs (AMD EPYC).", "HSE06 levels in VASP, 4 runs (99 to 102 atoms): 184 to 204 s each on 16 vCPUs (AMD EPYC, Intel Xeon).", "r²SCAN optical spectrum in VASP, 4 runs (99 to 102 atoms): 395 to 1,015 s each on 16 vCPUs (AMD EPYC, Intel Xeon)."]}